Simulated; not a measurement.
{"formula": "C15H15NO3S", "space_group": "P-1", "property": "effective masses", "method": {"name": "r²SCAN+rVV10 without spin–orbit coupling or phonons, as the bare bands' conductivity masses, averaged over each edge's carriers at 300 K", "program": "The DFT code and BoltzTraP2 26.3.1"}, "notes": ["A carrier's mass is the harmonic mean over directions.", "The distance to the next band is the least at one k-point, among the states within 0.1 eV of the edge.", "A density-of-states mass gives the effective density of states at 300 K, and can lie under the conductivity mass where a band isn't parabolic.", "Values are capped at 50 mₑ. A heavier mass is only rough, and the interpolation's noise can make it far too light.", "Coordinates of k are in the reciprocal axes of the conventional cell.", "The remaining notes are on the crystal's structure and ground state.", "In a crystal of molecules, the gap in r²SCAN+rVV10 was typically 35 to 45% narrower than by G₀W₀ in our tests."], "caution": "Some of these results are doubtful; see the notes after them.", "structure": {"cell": {"a": 6.35, "b": 10.281, "c": 10.626, "alpha": 81.35, "beta": 72.67, "gamma": 84.3}, "sites": [["C", "2i", 0.0075, 0.1747, 0.0192], ["C", "2i", -0.014, 0.5117, 0.7343], ["C", "2i", 0.0027, 0.3918, 0.8303], ["C", "2i", 0.1507, 0.7038, 0.1456], ["C", "2i", 0.1473, 0.8129, 0.0517], ["C", "2i", 0.1569, 0.2714, 0.9965], ["C", "2i", 0.1582, 0.3817, 0.9019], ["C", "2i", 0.1683, 0.8983, 0.5992], ["C", "2i", 0.2387, 0.9956, 0.6525], ["C", "2i", 0.2921, 0.7792, 0.5863], ["C", "2i", 0.3144, 0.4874, 0.8847], ["C", "2i", 0.4275, 0.9729, 0.6961], ["C", "2i", 0.4538, 0.1489, 0.316], ["C", "2i", 0.5018, 0.0757, 0.7569], ["C", "2i", 0.4823, 0.7545, 0.6278], ["H", "2i", -0.0085, 0.9095, 0.9061], ["H", "2i", 0.0206, 0.9135, 0.5666], ["H", "2i", 0.1465, 0.0903, 0.6598], ["H", "2i", 0.2711, 0.692, 0.2009], ["H", "2i", 0.2662, 0.8873, 0.0331], ["H", "2i", 0.2725, 0.2644, 0.055], ["H", "2i", 0.2371, 0.5859, 0.8694], ["H", "2i", 0.3018, 0.4604, 0.6156], ["H", "2i", 0.3071, 0.1692, 0.2824], ["H", "2i", 0.3687, 0.4807, 0.9735], ["H", "2i", 0.3191, 0.9169, 0.2804], ["H", "2i", 0.4219, 0.1723, 0.7375], ["H", "2i", 0.4197, 0.3378, 0.3828], ["H", "2i", 0.4613, 0.4784, 0.8004], ["H", "2i", 0.4611, 0.0502, 0.8649], ["O", "2i", 0.0193, 0.7041, 0.4739], ["O", "2i", 0.1744, 0.4108, 0.2494], ["O", "2i", 0.4085, 0.6148, 0.4102], ["N", "2i", 0.1696, 0.5271, 0.6246], ["S", "2i", 0.216, 0.6587, 0.5105]], "relaxed_in": "r²SCAN+rVV10", "starting_structure": "a measured one from the Crystallography Open Database"}, "values": {"electron_mass_mₑ": 6.6, "electron_masses_by_direction_mₑ": {"at 19° from a": 3.0, "at 10° from [1−10]": 10, "at 6° from the normal to the ab plane": 33}, "electron_density_of_states_mass_mₑ": 6.0, "effective_density_of_conduction_states_at_300_K_per_cm3": 3.7e+20, "conduction_bottom_at": "zone-boundary point k = (0.5, 0, 0)", "distance_to_the_next_conduction_band_eV": 0.01, "hole_mass_mₑ": 12, "hole_masses_by_direction_mₑ": {"at 8° from b": 4.8, "at 14° from a": 29, "normal to the ab plane": "over 50"}, "hole_density_of_states_mass_mₑ": 10, "effective_density_of_valence_states_at_300_K_per_cm3": 8.1e+20, "valence_top_at": "Γ", "distance_to_the_next_valence_band_eV": 0.0}, "ground_state": {"method": "r²SCAN+rVV10", "program": "dft", "energy_above_hull_meV_per_atom": 192, "magnetic_order": "none"}, "notes_on_the_results": {"notes": ["Holes, whose edge lies at Γ: 4.79 mₑ at 8° from b, 29.3 at 14° from a and 290 normal to the ab plane, with a harmonic mean of 12.2. Their density-of-states mass, with all bands and valleys, is 10.2 mₑ. At the edge's own wavevector, the next band lies 0.12 eV lower. Among the states within 0.1 eV of the edge, that vertical distance falls to zero.", "HSE06 puts the valence top at zone-boundary point k = (0.5, 0, 0), so the holes' masses may differ from these.", "The remaining notes are on the crystal's structure and ground state.", "Its volume ends 8% smaller than in the measured structure from which it began. The calculation leaves out thermal and zero-point expansion."], "on_the_method": {"known_error": "We have no test on crystals of molecules or on bands as narrow as its electrons' and holes', whose masses depend strongly on the functional, and whose real carriers often hop as small polarons."}}, "run_times": {"this_property": ["r²SCAN+rVV10 single point with band energies, 5 runs (70 atoms, 16 k-points): from 6 s (bands at 1 k-point) to 3.9 min (bands at 320 k-points) on 16 vCPUs, summing to 6.8 min.", "BoltzTraP2, band interpolation and Boltzmann transport (70 atoms, 11 bands, 301 irreducible k-points): 4 s on 4 vCPUs (Intel Xeon).", "Together these used 1.8 vCPU-hours."]}}